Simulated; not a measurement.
{"material": "amorphous SiO₂/largely crystalline HfO₂ with an oxide layer of 75% Li and 25% Eu", "family": "dipole layers between amorphous silica and largely crystalline hafnia", "design": {"dopant": "Li", "codopant": "Eu", "share": 25}, "added_cations_1e14_per_cm2": {"Eu": 1.81, "Li": 5.44}, "method": "Learned potentials made this structure. NEP89 quenched the two films, and PET-MAD relaxed them, and then, with every mass set to 25 u, melted the middle of the stack at 5000 K, held it at 3200 K for 4.5 ps, cooled it to 1400 K in 9 ps and then to 100 K, and relaxed it. r²SCAN in VASP at 420 eV (PAW, Γ point, dipole correction) then relaxed it for up to 12 steps, towards 0.12 eV/Å. Atoms tagged 0 stayed where the potentials put them, and those tagged 2 moved as one body. A threshold shift is the vacuum step of a blank, which is the same stack with a layer of HfO₂, less this stack's. The learned potential is poor for open 4f shells, so it melted Y in place of Eu, and only the DFT relaxation tells the two apart. There Eu is trivalent, with its 4f electrons held in the core, so their levels are left out of the gap. Our DFT code has no PAW file of Eu, Gd or Yb with 4f in the core, so VASP calculated these cells. The undoped ones are our DFT code's.", "check_against_measurements": "This method missed its check: for six elements, differences between mean shifts were 0.32 V off, where 0.25 was allowed and predicting no change gives 0.44. That supports a large change's direction, and not its size. The other quantities are unchecked. No measured shift was compared for Eu. No measured shift was compared for Li.", "limits": "There is no silicon channel, gate metal or fixed charge, and the layer was put at the interface by hand. The potentials have no explicit long-range electrostatics. PET-MAD's energies favour large dipoles more than r²SCAN's do, so it probably exaggerates differences between layers. The slab's free faces can set its gap. The melt's height is fixed by an assumed volume for each oxide, which the added thickness mostly repeats.", "note": "This is one small glass. Its step scatters from glass to glass by 0.6 to 1.2 V, depending on the layer, so only the mean of many is a prediction. A state's shares are of its weight inside VASP's PAW spheres, and another division would give other shares.", "zero_of_the_shifts": "The blank only adds HfO₂ to HfO₂, which should shift nothing, yet its vacuum step lies 0.26 ± 0.05 V from that of the stack with no layer, for an unknown cause. So the zero of these shifts is unsure by about that much, and those from the blank were mostly more negative than the measured ones.", "threshold_shift_of_all_cells_V": {"mean": -0.708, "standard_error": 0.075, "cells": 128, "mean_from_the_stack_with_no_layer": -0.443}, "r2SCAN": {"vacuum_step_hafnia_less_silica_eV": -0.885, "slab_gap_eV": 3.664, "highest_filled_state_shares": {"O": 0.9, "Si": 0.01, "Hf": 0.07, "Li": 0.01, "Eu": 0.0}, "lowest_empty_state_shares": {"O": 0.14, "Si": 0.0, "Hf": 0.86, "Li": 0.0, "Eu": 0.0}, "threshold_shift_V": -0.817, "largest_force_left_eV_per_angstrom": 0.332, "dopants": {"Eu": {"effective_coordination_number": 4.9, "oxygen_bond_angstrom": 2.302, "share_of_its_oxygens_on_Si": 0.4, "share_of_its_oxygens_on_Hf": 0.8}, "Li": {"effective_coordination_number": 2.92, "oxygen_bond_angstrom": 1.939, "share_of_its_oxygens_on_Si": 0.78, "share_of_its_oxygens_on_Hf": 0.56}}, "Si_O_Si_bridges": 41, "oxygens_on_one_Si": 14, "O_O_bonds": 0}, "structure_from_the_learned_potentials": {"cell_angstrom": [10.5, 10.5, 28.0], "elements": "O O O O O Si Si Si Si O Si Si O O O O O O O O Si Si O O Si Si O O O O Si O O Si Si O O Si O O Si Si Si Si O Si O O O O O O Si Si O O O Si O O O O O Si O O O O O Si O O Hf O Hf Hf Hf Hf O O O O O O O O O O O Hf O O O O O O O O O O O O O O Hf Hf Hf O O O O O Hf Hf Hf O O O O O Hf Hf Hf Hf Hf Hf O Hf O Hf Hf O O O O O Hf Hf O O Hf O O O O Li Li O Li Eu O Li O O Li Li Eu O", "tags": "01101001111001001110010101100011110000111111101110000111000000000011100122111121112121122122212112121221121221212121121212212222112211112122211211111111111111", "positions_angstrom": [[1.5, 6.109, 8.66], [1.358, 6.174, 12.043], [2.085, 1.51, 9.853], [9.453, 1.032, 5.333], [5.948, 3.012, 15.193], [4.208, 8.184, 6.338], [9.647, 2.476, 6.128], [8.484, 6.325, 10.986], [1.978, 2.366, 11.291], [2.033, 10.302, 14.609], [7.585, 4.046, 9.597], [3.072, 6.487, 8.526], [7.533, 4.379, 8.029], [1.428, 6.826, 14.671], [8.498, 3.562, 5.714], [2.8, 2.696, 7.652], [2.444, 3.931, 11.057], [2.069, 8.562, 12.6], [4.808, 8.816, 13.497], [9.347, 2.106, 7.691], [7.524, 4.675, 6.443], [1.112, 7.401, 13.145], [7.769, 8.031, 7.771], [7.298, 5.45, 10.339], [6.704, 9.218, 7.801], [0.295, 7.143, 9.01], [7.98, 7.756, 11.623], [3.265, 4.152, 5.568], [8.193, 6.123, 6.058], [9.105, 8.671, 5.531], [2.755, 5.501, 11.458], [5.905, 2.347, 12.735], [9.487, 0.748, 9.783], [6.674, 1.91, 11.411], [9.963, 10.041, 5.844], [0.976, 9.902, 5.325], [5.645, 8.907, 6.616], [2.952, 1.328, 8.516], [6.125, 0.507, 10.875], [3.783, 5.605, 12.698], [8.6, 7.262, 13.111], [1.455, 9.984, 16.05], [9.46, 2.098, 10.789], [5.826, 1.675, 14.235], [9.683, 6.411, 9.934], [2.338, 2.895, 6.095], [8.255, 1.776, 11.811], [3.399, 6.422, 10.181], [9.055, 3.447, 9.982], [3.351, 7.867, 7.691], [0.69, 3.065, 5.963], [9.98, 10.101, 7.466], [4.397, 5.188, 6.206], [5.007, 10.256, 9.985], [5.832, 9.112, 9.166], [8.867, 5.727, 12.489], [5.934, 4.643, 6.003], [2.359, 10.478, 5.94], [3.961, 5.355, 7.774], [3.424, 9.337, 5.518], [2.252, 0.192, 7.572], [2.692, 1.472, 5.345], [4.458, 0.77, 8.78], [8.807, 7.499, 6.664], [10.143, 7.243, 7.528], [4.354, 6.725, 5.591], [0.911, 8.455, 9.634], [0.354, 2.306, 11.524], [6.518, 2.964, 10.164], [9.003, 0.622, 8.248], [7.481, 0.161, 7.818], [2.143, 8.675, 16.855], [4.072, 5.068, 22.247], [5.222, 3.317, 22.671], [5.577, 6.571, 17.359], [5.991, 3.219, 17.163], [8.342, 8.8, 18.552], [3.43, 10.05, 13.078], [10.472, 3.327, 22.675], [1.728, 10.211, 19.124], [4.204, 6.797, 18.882], [1.952, 3.291, 18.609], [2.78, 3.325, 22.622], [9.662, 3.581, 18.702], [5.543, 5.068, 20.857], [4.192, 10.294, 18.862], [7.081, 6.872, 18.891], [5.542, 8.57, 20.855], [10.469, 10.326, 22.67], [5.715, 10.391, 17.491], [8.027, 10.324, 22.621], [8.069, 8.574, 20.663], [5.543, 1.571, 20.852], [7.198, 1.443, 17.158], [2.777, 10.322, 22.618], [1.906, 3.451, 15.346], [2.229, 5.703, 16.815], [2.821, 1.577, 20.663], [6.999, 0.564, 14.511], [2.82, 8.575, 20.658], [9.681, 2.076, 16.573], [5.219, 10.32, 22.668], [5.217, 6.818, 22.67], [4.642, 4.619, 17.743], [8.603, 5.325, 18.344], [1.408, 10.326, 21.145], [2.825, 1.292, 18.515], [8.07, 5.072, 20.666], [10.468, 6.823, 22.671], [9.338, 10.496, 18.41], [8.025, 6.827, 22.621], [4.884, 8.532, 17.214], [6.661, 3.321, 21.146], [8.612, 1.873, 18.595], [1.411, 3.327, 21.147], [4.583, 1.764, 17.475], [7.408, 9.203, 16.812], [8.072, 1.576, 20.664], [6.794, 10.176, 19.111], [8.029, 3.324, 22.622], [2.935, 5.229, 18.598], [4.07, 8.57, 22.244], [9.32, 8.573, 22.249], [0.703, 7.048, 16.743], [6.657, 6.82, 21.146], [9.323, 5.073, 22.25], [2.776, 6.825, 22.614], [4.075, 1.57, 22.246], [1.612, 6.895, 18.924], [0.622, 3.398, 16.831], [6.658, 10.322, 21.145], [0.292, 8.575, 20.859], [5.038, 6.128, 15.513], [7.024, 3.286, 18.981], [2.721, 1.575, 12.441], [7.6, 7.376, 14.321], [9.324, 1.576, 22.25], [3.179, 8.569, 18.606], [0.293, 1.579, 20.859], [2.821, 5.07, 20.661], [1.406, 6.824, 21.142], [7.195, 5.093, 16.942], [1.722, 0.916, 16.86], [0.291, 5.074, 20.857], [9.54, 7.218, 18.034], [2.42, 8.46, 10.74], [2.602, 1.784, 14.545], [3.813, 9.761, 10.919], [0.851, 10.12, 9.067], [8.704, 0.232, 15.814], [10.154, 5.193, 16.764], [6.857, 5.69, 14.917], [4.405, 0.955, 14.433], [10.074, 7.928, 13.274], [4.95, 7.155, 12.815], [6.38, 8.917, 14.376], [3.157, 5.253, 14.807], [10.458, 9.3, 16.009]]}, "structure_after_r2SCAN": {"cell_angstrom": [10.5, 10.5, 28.0], "elements": "O O O O O Si Si Si Si O Si Si O O O O O O O O Si Si O O Si Si O O O O Si O O Si Si O O Si O O Si Si Si Si O Si O O O O O O Si Si O O O Si O O O O O Si O O O O O Si O O Hf O Hf Hf Hf Hf O O O O O O O O O O O Hf O O O O O O O O O O O O O O Hf Hf Hf O O O O O Hf Hf Hf O O O O O Hf Hf Hf Hf Hf Hf O Hf O Hf Hf O O O O O Hf Hf O O Hf O O O O Li Li O Li Eu O Li O O Li Li Eu O", "tags": "01101001111001001110010101100011110000111111101110000111000000000011100122111121112121122122212112121221121221212121121212212222112211112122211211111111111111", "positions_angstrom": [[1.5, 6.109, 8.66], [1.486, 6.209, 12.07], [2.07, 1.534, 9.836], [9.453, 1.032, 5.333], [6.035, 3.24, 15.076], [4.208, 8.184, 6.338], [9.647, 2.476, 6.128], [8.558, 6.4, 11.024], [2.024, 2.428, 11.252], [2.01, 10.397, 14.447], [7.633, 4.1, 9.608], [3.072, 6.487, 8.526], [7.533, 4.379, 8.029], [1.724, 6.956, 14.661], [8.498, 3.562, 5.714], [2.8, 2.696, 7.652], [2.499, 3.984, 11.004], [2.324, 8.574, 12.558], [4.999, 9.088, 13.394], [9.347, 2.106, 7.691], [7.524, 4.675, 6.443], [1.333, 7.466, 13.152], [7.769, 8.031, 7.771], [7.381, 5.501, 10.381], [6.704, 9.218, 7.801], [0.314, 7.16, 9.005], [8.162, 7.899, 11.578], [3.265, 4.152, 5.568], [8.193, 6.123, 6.058], [9.105, 8.671, 5.531], [2.85, 5.539, 11.431], [5.992, 2.265, 12.749], [9.532, 0.771, 9.775], [6.741, 1.92, 11.4], [9.963, 10.041, 5.844], [0.976, 9.902, 5.325], [5.645, 8.907, 6.616], [2.952, 1.328, 8.516], [6.221, 0.541, 10.786], [3.974, 5.682, 12.58], [8.792, 7.483, 13.088], [1.836, 10.105, 15.998], [9.52, 2.126, 10.773], [5.825, 1.797, 14.309], [9.745, 6.41, 9.96], [2.338, 2.895, 6.095], [8.326, 1.788, 11.808], [3.437, 6.472, 10.148], [9.098, 3.472, 9.971], [3.351, 7.867, 7.691], [0.69, 3.065, 5.963], [9.98, 10.101, 7.466], [4.397, 5.188, 6.206], [5.059, 10.286, 9.964], [5.842, 9.103, 9.169], [8.914, 5.88, 12.564], [5.934, 4.643, 6.003], [2.359, 10.478, 5.94], [3.961, 5.355, 7.774], [3.424, 9.337, 5.518], [2.252, 0.192, 7.572], [2.692, 1.472, 5.345], [4.458, 0.77, 8.78], [8.807, 7.499, 6.664], [10.143, 7.243, 7.528], [4.354, 6.725, 5.591], [0.942, 8.476, 9.615], [0.404, 2.351, 11.53], [6.572, 3.026, 10.206], [9.003, 0.622, 8.248], [7.481, 0.161, 7.818], [2.668, 8.819, 16.652], [4.633, 5.372, 22.046], [5.783, 3.621, 22.47], [6.065, 6.878, 17.171], [6.476, 3.531, 17.002], [8.939, 9.151, 18.395], [3.518, 10.198, 13.015], [11.033, 3.631, 22.474], [2.28, 10.477, 18.94], [4.672, 7.099, 18.622], [2.455, 3.552, 18.49], [3.341, 3.629, 22.421], [10.188, 3.918, 18.568], [6.103, 5.373, 20.656], [4.724, 10.578, 18.61], [7.536, 7.133, 18.722], [6.102, 8.874, 20.654], [11.029, 10.63, 22.469], [6.278, 10.7, 17.253], [8.587, 10.628, 22.42], [8.629, 8.878, 20.462], [6.104, 1.876, 20.652], [7.764, 1.82, 16.985], [3.338, 10.626, 22.417], [2.196, 3.6, 15.225], [2.457, 5.714, 16.754], [3.382, 1.881, 20.462], [6.918, 0.68, 14.842], [3.38, 8.88, 20.457], [10.238, 2.345, 16.493], [5.78, 10.625, 22.467], [5.778, 7.123, 22.469], [5.099, 4.89, 17.568], [8.985, 5.593, 18.202], [1.968, 10.631, 20.944], [3.353, 1.577, 18.309], [8.631, 5.377, 20.465], [11.029, 7.127, 22.47], [9.901, 10.841, 18.342], [8.586, 7.131, 22.42], [5.466, 8.842, 16.984], [7.221, 3.625, 20.945], [9.165, 2.194, 18.42], [1.971, 3.631, 20.946], [5.132, 2.082, 17.392], [8.002, 9.529, 16.679], [8.633, 1.88, 20.464], [7.346, 10.489, 18.911], [8.59, 3.628, 22.421], [3.436, 5.495, 18.438], [4.63, 8.874, 22.043], [9.881, 8.878, 22.048], [1.087, 7.276, 16.757], [7.217, 7.124, 20.945], [9.884, 5.377, 22.049], [3.336, 7.13, 22.413], [4.636, 1.874, 22.045], [2.131, 7.186, 18.746], [1.033, 3.835, 16.766], [7.219, 10.626, 20.944], [0.852, 8.88, 20.658], [5.413, 6.412, 15.376], [7.576, 3.665, 18.795], [2.826, 1.653, 12.366], [7.845, 7.703, 14.321], [9.884, 1.88, 22.049], [3.716, 8.889, 18.4], [0.854, 1.883, 20.658], [3.382, 5.375, 20.46], [1.966, 7.129, 20.941], [7.606, 5.375, 16.721], [2.323, 1.024, 16.668], [0.852, 5.379, 20.656], [10.016, 7.443, 18.079], [2.5, 8.5, 10.687], [2.66, 1.874, 14.62], [3.86, 9.838, 10.902], [0.841, 10.169, 9.115], [9.176, 0.542, 15.589], [10.422, 5.529, 16.587], [7.192, 5.931, 14.737], [4.388, 1.116, 14.445], [10.308, 8.046, 13.226], [4.918, 7.428, 12.653], [6.454, 9.058, 14.489], [3.57, 5.328, 14.746], [10.842, 9.407, 16.202]]}, "run_times": ["melt and quench of 2 cells with the learned potential PET-MAD, 64 runs (158 atoms): 2,385 to 8,023 s each on 4 vCPUs (AMD EPYC, Intel Xeon).", "r²SCAN relaxation in VASP, 128 runs (158 atoms): 841 to 3,343 s each on 16 vCPUs (AMD EPYC, Intel Xeon).", "HSE06 single point in VASP, 4 runs (158 atoms): 1,158 to 1,667 s each on 16 vCPUs (AMD EPYC, Intel Xeon)."]}